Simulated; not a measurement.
{"formula": "SrPt4P6", "space_group": "C2/c", "property": "infrared spectrum", "method": {"name": "r²SCAN, from the harmonic vibrations at Γ and the Born charges", "program": "dft", "known_error": "In our tests of r²SCAN on 200 measured infrared and Raman lines of 41 crystals, half of the frequencies were within 1.6% and nine in ten within 7%, soft ones worst, but no intensity was compared with a measurement."}, "notes": ["By symmetry, the optical modes are 13Ag + 14Bg, seen in Raman spectra alone; and 18Au + 18Bu, seen in infrared spectra alone.", "Only a few kinds of bond are examined in naming a mode's motion, so it may also stretch others.", "The lines are at their harmonic, transverse frequencies. Stability away from Γ wasn't calculated. Intensities are areas, averaged over directions and for a mole of the formula as it's written. A relative one has the largest as 100, and is null where symmetry forbids the line. Brackets give the direction of the field that is absorbed. Only the main shares of the kinetic energy are given.", "The values leave out spin–orbit coupling."], "caution": "Some of these results are doubtful; see the notes after them.", "values": {"infrared_active_lines": 36, "strongest_line_cm-1": 283, "its_intensity_km_per_mol": 337, "total_intensity_km_per_mol": 2032, "highest_polar_longitudinal_frequency_cm-1": 463, "lines": [{"frequency_cm-1": 57, "symmetry": "Bu (⊥ b)", "relative_intensity": 4, "raman_active": false, "kinetic_energy": "Pt 63%, Sr 25%"}, {"frequency_cm-1": 59, "symmetry": "Ag", "relative_intensity": null, "raman_active": true, "kinetic_energy": "Pt 54%, Sr 43%"}, {"frequency_cm-1": 63, "symmetry": "Au (∥ b)", "relative_intensity": 0, "raman_active": false, "kinetic_energy": "Pt 80%, P 20%"}, {"frequency_cm-1": 67, "symmetry": "Au (∥ b)", "relative_intensity": 3, "raman_active": false, "kinetic_energy": "Pt 59%, Sr 38%"}, {"frequency_cm-1": 74, "symmetry": "Bu (⊥ b)", "relative_intensity": 1, "raman_active": false, "kinetic_energy": "Pt 58%, Sr 30%"}, {"frequency_cm-1": 76, "symmetry": "Bg", "relative_intensity": null, "raman_active": true, "kinetic_energy": "Pt 64%, Sr 29%"}, {"frequency_cm-1": 96, "symmetry": "Ag", "relative_intensity": null, "raman_active": true, "kinetic_energy": "Pt 88%"}, {"frequency_cm-1": 101, "symmetry": "Bu (⊥ b)", "relative_intensity": 3, "raman_active": false, "kinetic_energy": "Pt 66%, Sr 30%"}, {"frequency_cm-1": 107, "symmetry": "Au (∥ b)", "relative_intensity": 0, "raman_active": false, "kinetic_energy": "Pt 90%"}, {"frequency_cm-1": 108, "symmetry": "Bg", "relative_intensity": null, "raman_active": true, "kinetic_energy": "Sr 68%, Pt 28%"}, {"frequency_cm-1": 109, "symmetry": "Au (∥ b)", "relative_intensity": 2, "raman_active": false, "kinetic_energy": "Pt 90%"}, {"frequency_cm-1": 109, "symmetry": "Bu (⊥ b)", "relative_intensity": 2, "raman_active": false, "kinetic_energy": "Pt 92%"}, {"frequency_cm-1": 117, "symmetry": "Bg", "relative_intensity": null, "raman_active": true, "kinetic_energy": "Pt 78%, Sr 19%"}, {"frequency_cm-1": 120, "symmetry": "Au (∥ b)", "relative_intensity": 1, "raman_active": false, "kinetic_energy": "Pt 92%"}, {"frequency_cm-1": 129, "symmetry": "Ag", "relative_intensity": null, "raman_active": true, "kinetic_energy": "Pt 95%"}, {"frequency_cm-1": 131, "symmetry": "Bg", "relative_intensity": null, "raman_active": true, "kinetic_energy": "Pt 75%, Sr 22%"}, {"frequency_cm-1": 143, "symmetry": "Au (∥ b)", "relative_intensity": 0, "raman_active": false, "kinetic_energy": "Pt 95%"}, {"frequency_cm-1": 143, "symmetry": "Bu (⊥ b)", "relative_intensity": 13, "raman_active": false, "kinetic_energy": "Pt 77%, Sr 20%"}, {"frequency_cm-1": 150, "symmetry": "Bu (⊥ b)", "relative_intensity": 8, "raman_active": false, "kinetic_energy": "Pt 91%"}, {"frequency_cm-1": 151, "symmetry": "Bu (⊥ b)", "relative_intensity": 7, "raman_active": false, "kinetic_energy": "Pt 93%"}, {"frequency_cm-1": 152, "symmetry": "Au (∥ b)", "relative_intensity": 0, "raman_active": false, "kinetic_energy": "Pt 94%"}, {"frequency_cm-1": 155, "symmetry": "Au (∥ b)", "relative_intensity": 0, "raman_active": false, "kinetic_energy": "Pt 97%"}, {"frequency_cm-1": 157, "symmetry": "Bu (⊥ b)", "relative_intensity": 8, "raman_active": false, "kinetic_energy": "Pt 92%"}, {"frequency_cm-1": 165, "symmetry": "Ag", "relative_intensity": null, "raman_active": true, "kinetic_energy": "Sr 53%, Pt 47%"}, {"frequency_cm-1": 169, "symmetry": "Au (∥ b)", "relative_intensity": 32, "raman_active": false, "kinetic_energy": "Pt 56%, Sr 44%"}, {"frequency_cm-1": 184, "symmetry": "Bu (⊥ b)", "relative_intensity": 40, "raman_active": false, "kinetic_energy": "Sr 59%, Pt 41%"}, {"frequency_cm-1": 184, "symmetry": "Bg", "relative_intensity": null, "raman_active": true, "kinetic_energy": "Sr 61%, Pt 39%"}, {"frequency_cm-1": 271, "symmetry": "Bg", "relative_intensity": null, "raman_active": true, "kinetic_energy": "P 93%"}, {"frequency_cm-1": 273, "symmetry": "Bu (⊥ b)", "relative_intensity": 13, "raman_active": false, "kinetic_energy": "P 91%"}, {"frequency_cm-1": 275, "symmetry": "Au (∥ b)", "relative_intensity": 60, "raman_active": false, "kinetic_energy": "P 87%"}, {"frequency_cm-1": 283, "symmetry": "Bu (⊥ b)", "relative_intensity": 100, "raman_active": false, "kinetic_energy": "P 90%"}, {"frequency_cm-1": 288, "symmetry": "Au (∥ b)", "relative_intensity": 20, "raman_active": false, "kinetic_energy": "P 90%"}, {"frequency_cm-1": 289, "symmetry": "Bu (⊥ b)", "relative_intensity": 80, "raman_active": false, "kinetic_energy": "P 86%"}, {"frequency_cm-1": 303, "symmetry": "Ag", "relative_intensity": null, "raman_active": true, "kinetic_energy": "P 91%"}, {"frequency_cm-1": 316, "symmetry": "Au (∥ b)", "relative_intensity": 30, "raman_active": false, "kinetic_energy": "P 86%"}, {"frequency_cm-1": 323, "symmetry": "Bu (⊥ b)", "relative_intensity": 60, "raman_active": false, "kinetic_energy": "P 89%"}, {"frequency_cm-1": 327, "symmetry": "Au (∥ b)", "relative_intensity": 4, "raman_active": false, "kinetic_energy": "P 92%"}, {"frequency_cm-1": 331, "symmetry": "Bg", "relative_intensity": null, "raman_active": true, "kinetic_energy": "P 100%"}, {"frequency_cm-1": 332, "symmetry": "Bu (⊥ b)", "relative_intensity": 2, "raman_active": false, "kinetic_energy": "P 94%"}, {"frequency_cm-1": 337, "symmetry": "Bg", "relative_intensity": null, "raman_active": true, "kinetic_energy": "P 96%"}, {"frequency_cm-1": 340, "symmetry": "Ag", "relative_intensity": null, "raman_active": true, "kinetic_energy": "P 97%"}, {"frequency_cm-1": 345, "symmetry": "Bu (⊥ b)", "relative_intensity": 60, "raman_active": false, "kinetic_energy": "P 84%, Pt 16%"}, {"frequency_cm-1": 350, "symmetry": "Ag", "relative_intensity": null, "raman_active": true, "kinetic_energy": "P 99%"}, {"frequency_cm-1": 350, "symmetry": "Au (∥ b)", "relative_intensity": 7, "raman_active": false, "kinetic_energy": "P 93%"}, {"frequency_cm-1": 356, "symmetry": "Bg", "relative_intensity": null, "raman_active": true, "kinetic_energy": "P 97%"}, {"frequency_cm-1": 360, "symmetry": "Au (∥ b)", "relative_intensity": 34, "raman_active": false, "kinetic_energy": "P 89%"}, {"frequency_cm-1": 360, "symmetry": "Bu (⊥ b)", "relative_intensity": 2, "raman_active": false, "kinetic_energy": "P 95%"}, {"frequency_cm-1": 366, "symmetry": "Bg", "relative_intensity": null, "raman_active": true, "kinetic_energy": "P 98%"}, {"frequency_cm-1": 369, "symmetry": "Ag", "relative_intensity": null, "raman_active": true, "kinetic_energy": "P 98%"}, {"frequency_cm-1": 370, "symmetry": "Bu (⊥ b)", "relative_intensity": 1, "raman_active": false, "kinetic_energy": "P 93%"}, {"frequency_cm-1": 378, "symmetry": "Au (∥ b)", "relative_intensity": 0, "raman_active": false, "kinetic_energy": "P 96%"}, {"frequency_cm-1": 387, "symmetry": "Bu (⊥ b)", "relative_intensity": 1, "raman_active": false, "kinetic_energy": "P 99%"}, {"frequency_cm-1": 390, "symmetry": "Au (∥ b)", "relative_intensity": 0, "raman_active": false, "kinetic_energy": "P 95%"}, {"frequency_cm-1": 391, "symmetry": "Bg", "relative_intensity": null, "raman_active": true, "kinetic_energy": "P 99%"}, {"frequency_cm-1": 400, "symmetry": "Ag", "relative_intensity": null, "raman_active": true, "kinetic_energy": "P 99%"}, {"frequency_cm-1": 431, "symmetry": "Bg", "relative_intensity": null, "raman_active": true, "kinetic_energy": "P 99%"}, {"frequency_cm-1": 437, "symmetry": "Ag", "relative_intensity": null, "raman_active": true, "kinetic_energy": "P 100%"}, {"frequency_cm-1": 449, "symmetry": "Ag", "relative_intensity": null, "raman_active": true, "kinetic_energy": "P 100%", "motion": "stretches P–P"}, {"frequency_cm-1": 462, "symmetry": "Au (∥ b)", "relative_intensity": 3, "raman_active": false, "kinetic_energy": "P 100%", "motion": "stretches P–P"}, {"frequency_cm-1": 468, "symmetry": "Bg", "relative_intensity": null, "raman_active": true, "kinetic_energy": "P 100%", "motion": "stretches P–P"}, {"frequency_cm-1": 472, "symmetry": "Ag", "relative_intensity": null, "raman_active": true, "kinetic_energy": "P 100%", "motion": "stretches P–P"}, {"frequency_cm-1": 489, "symmetry": "Ag", "relative_intensity": null, "raman_active": true, "kinetic_energy": "P 100%", "motion": "stretches P–P"}, {"frequency_cm-1": 490, "symmetry": "Bg", "relative_intensity": null, "raman_active": true, "kinetic_energy": "P 100%", "motion": "stretches P–P"}]}, "structure": {"cell": {"a": 8.299, "b": 8.016, "c": 11.497, "beta": 90.66}, "sites": [["Sr", "4e", 0, 0.0994, 0.25], ["Pt", "4a", 0, 0, 0], ["Pt", "4b", 0, 0.5, 0], ["Pt", "8f", 0.2148, 0.2076, 0.7502], ["P", "8f", 0.1094, 0.4794, 0.6947], ["P", "8f", 0.1376, 0.2461, 0.9488], ["P", "8f", 0.2493, 0.365, 0.447]], "relaxed_in": "r²SCAN", "starting_structure": "a calculated one from the Materials Project"}, "ground_state": {"method": "r²SCAN", "program": "dft", "energy_above_hull_meV_per_atom": 0, "magnetic_order": "none"}, "notes_on_the_results": {"notes": ["The second strongest line, at 289 cm⁻¹, is 80% as strong as the strongest, so a small error could make them change places.", "The Born charges, as means over directions and each element's atoms, are 2.82 for Sr, −2.74 for Pt and 1.35 for P. A line's dipole needn't follow from the mean Born charges, since their principal values run from −3.95 to −1.86 for Pt and from 0.56 to 2.21 for P.", "The remaining notes are on the crystal's structure and ground state.", "At its size, the gap in r²SCAN is typically 20 to 40% too narrow, by our tests, and can be under half the real one."]}, "run_times": {"this_property": ["r²SCAN DFPT Γ-point phonons, permittivity and Born charges with their ground state (22 atoms, 100 k-points, 405-point k-mesh for the density and further k-points of its own for the field's response): 9.9 min on 16 vCPUs (AMD EPYC)."]}}